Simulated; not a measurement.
{"formula": "BaYCuTe2Se", "space_group": "Cmcm", "property": "lattice thermal conductivity", "of": {"temperature_K": 600}, "method": {"name": "the phonons' Boltzmann equation with three-phonon, four-phonon and isotope scattering, and wave-like tunnelling between branches, on forces from r²SCAN+rVV10", "program": "The DFT code, phono3py 4.13 and FourPhonon 1.3, with our own scripts for the force constants", "known_error": "In our tests near 300 K, some in PBEsol, crystals that were too anharmonic for this method or had imaginary modes came out at 0.3 to 4 times the measured value."}, "notes": ["The crystal is taken as perfectly ordered, and any mixing of its elements on one kind of site, as in a solid solution, would usually lower the conductivity, and greatly if their masses differ widely.", "Wavevectors q are in the reciprocal axes of the conventional cell.", "The values leave out spin–orbit coupling.", "The remaining notes are on the crystal's structure and ground state.", "r²SCAN+rVV10 puts Cu's and Ag's filled d levels too high, so such a compound's gap is typically 0.6 to 1.1 eV too narrow, and can close.", "With spin–orbit coupling a gap in r²SCAN+rVV10 is usually too narrow, so it needn't be nearer the real one than the gap without."], "caution": "Some of these results are doubtful; see the notes after them.", "values": {"conductivity_W_per_m_K": null}, "structure": {"cell": {"a": 4.327, "b": 14.663, "c": 10.849}, "sites": [["Ba", "4c", 0, 0.2693, 0.25], ["Y", "4a", 0, 0, 0], ["Cu", "4c", 0, 0.5293, 0.25], ["Te", "8f", 0, 0.3595, 0.5609], ["Se", "4c", 0, 0.9383, 0.25]], "relaxed_in": "r²SCAN+rVV10", "starting_structure": "a calculated one from the Open Quantum Materials Database"}, "ground_state": {"method": "r²SCAN+rVV10", "program": "dft", "energy_above_hull_meV_per_atom": 0, "magnetic_order": "none"}, "notes_on_the_results": {"notes": ["The conductivity isn't settled, since at 600 K the calculated widths of its phonons are on average 12.8% of their frequencies, and we trust this perturbation theory only up to 8%. Without four-phonon scattering, whose calculated rates are unsure once they are so high, the mean width would be 8.1%. The fitted force constants give no imaginary phonon.", "The solution itself came to 1.01 W/(m K), as a mean over directions. That and the figures below may be far off, and count as no values. In our tests, crystals that were too anharmonic mostly came out at 0.4 to 0.9 times their measured conductivities, but CuI at 4 times. The force constants were fitted to the forces in 118 randomly displaced supercells, with Born charges found by perturbation theory with r²SCAN.", "By direction, the solution came to 1.10 W/(m K) along a, 0.80 along b and 1.13 along c.", "The heat capacity is 1.43 MJ/(m³ K). In displacements as large as classical thermal motion's, the cubic forces are 29% of the harmonic ones. The strongest bonds set that figure, which says little of a loosely held atom. Over all the modes, most of which carry little heat, the phonons' widths are on average 12.8% of their frequencies, and would be 8.1% without four-phonon scattering. Four-phonon collisions make 18% of the scattering of those that carry the heat.", "Half of the heat is carried by phonons below 37 cm⁻¹, and nine tenths below 102, in a spectrum that reaches 213. Half is carried by free paths of over 14 nm, in modes that hold 1.2% of the heat capacity. Half is carried by phonons that are faster than 1.9 km/s, and half by those that live longer than 6.9 ps. These medians follow whichever modes still carry the heat, so more scattering can raise them.", "By frequency, in steps of 20 cm⁻¹ from zero, the shares of the heat are 17, 40, 21, 4, 6, 4, 1 and 2%, with 4% above 160. By branch, counted from the lowest at each wavevector, the first 6 carry 27, 22, 24, 3, 4 and 1%, and the other 30 together 21%.", "These are the 8 modes with the largest shares of the heat on this mesh of 750 wavevectors, each with its number of equivalent wavevectors, its frequency, speed and lifetime, and their joint share: branch 3 at q = (0, 1/5, 0), ×2, 15 cm⁻¹, 3.3 km/s, 60 ps, 3.9%; branch 3 at q = (0, 0, 1/5), ×2, 25 cm⁻¹, 3.8 km/s, 18 ps, 2.4%; branch 3 at q = (1/15, 1/5, 1/5), ×8, 35 cm⁻¹, 3.5 km/s, 7.3 ps, 2.1%; branch 3 at q = (0, 1/5, 1/5), ×4, 29 cm⁻¹, 3.7 km/s, 10 ps, 1.9%; branch 3 at q = (1/15, 0, 1/5), ×4, 30 cm⁻¹, 3.5 km/s, 11 ps, 1.8%; branch 3 at q = (1/15, 1/5, 0), ×4, 27 cm⁻¹, 3.8 km/s, 8.7 ps, 1.5%; branch 1 at q = (1/15, 1/5, 1/5), ×8, 18 cm⁻¹, 2.0 km/s, 15 ps, 1.4%; branch 2 at q = (1/15, 1/5, 1/5), ×8, 22 cm⁻¹, 2.3 km/s, 11 ps, 1.3%. The modes nearest Γ also stand for the longer waves that the mesh misses, so their shares, and those of the lowest frequencies, depend on the mesh. The four-phonon rates are sampled at random, so the lifetime and share of a mode that is scattered mostly that way can be far off.", "It would be 22% higher without four-phonon scattering, the same with one isotope of each element, and the same by relaxation times, which treat every collision as resisting the flow. Tunnelling between modes gives 21% of it, or 0.21 W/(m K), which is left out of the shares of the heat above. Our own correction for the longest sound waves, which phono3py's mesh samples poorly, gives 9% of the conductivity. In grains of 100 nm, whose walls scatter every phonon, it is 0.87 W/(m K), or 86% as much. That includes 0.21 W/(m K) of tunnelling, which was calculated again with the walls' scattering added to the modes' widths. Of the heat in those grains, tunnelling aside, half is carried below 39 cm⁻¹ and nine tenths below 111, and the lowest three branches carry 67%. With tunnelling, the conductivity within such a grain is 0.98 W/(m K) along a, 0.64 along b and 0.99 along c. Tunnelling isn't calculated again for the mean values without four-phonon scattering and with one isotope of each element, but is held at 0.21 W/(m K).", "By the fitted force constants, the lowest optical mode at Γ is 51 cm⁻¹, moving the atoms mostly along a, with 57% of its kinetic energy on Cu, 20% on Ba and 20% on Se; and the lowest mode of the waves that double the cell, at q = (0, 0, 1/2), is 31 cm⁻¹, moving the atoms mostly along a, with 41% of its kinetic energy on Te, 21% on Ba, 14% on Y, 12% on Cu and 12% on Se. Under 40 cm⁻¹ the fit can be off by tens of cm⁻¹, and can hide a weak instability. A mode can be low because its atoms are heavy, so these shares needn't show which atom is held most loosely.", "At 600 K its phonons are strongly damped. Heat then also shifts their frequencies, which is left out, and can change the value by a third or more.", "A separate calculation of its harmonic spectrum, by frozen waves, found no imaginary mode at its own wavevectors."]}, "run_times": {"this_property": ["Drawing of randomly displaced supercells: 1 s on 4 vCPUs (AMD EPYC).", "r²SCAN+rVV10 single point, 122 runs: from 7 s (48 atoms, 4 k-points) to 60 s (60 atoms, 18 k-points) on 16 vCPUs, summing to 41 min.", "r²SCAN DFPT permittivity and Born charges with their ground state (12 atoms, 80 k-points, 240-point k-mesh for the density and further k-points of its own for the field's response): 2.0 min on 16 vCPUs (AMD EPYC).", "phono3py and FourPhonon, phonon Boltzmann transport with three-phonon scattering and randomly sampled four-phonon processes, after a fit of force constants to given forces (12 atoms, 750 three-phonon q-points): 4.5 min on 16 vCPUs (AMD EPYC).", "Together these used 13 vCPU-hours."]}}